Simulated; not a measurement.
{"formula": "Y4CuAg2Al", "space_group": "R-3m", "property": "relaxed structure and formation energy", "method": {"name": "r²SCAN", "program": "dft", "known_error": "On alloys and other crystals with few anions or none in our tests, it missed measured formation enthalpies by 0.05 eV per atom and volumes by 1.5% on average. Its competing phases and elements may have used any of our builds. Put on one zero, their energies agreed within 0.13 meV per atom in nine of ten, but about one magnetic run in fifty ended in another state."}, "notes": ["A learned potential took the relaxation's first steps, and DFT finished it. No distortion of lower symmetry was looked for, except any that an order of spins or orbitals brings, so the crystal may be unstable against one.", "The hull is built from a list of measured and predicted phases of these elements, in the same method. Most of those were relaxed by a learned potential and then loosely by DFT, which in a few left the potential's cell as it was.", "In our tests the cohesive energies of 22 transition metals missed by 0.4 eV per atom on average, and a compound carries its elements' errors in proportion.", "The states at the Fermi level are averaged over about 0.1 eV.", "A label such as Y1 counts that element's sites, in the structure's order.", "The formation energy is relative to hcp Y (ferromagnetic in r²SCAN, unlike the real metal; the moments lower that metal by about 40 meV per Y atom), fcc Cu, fcc Ag and fcc Al.", "Our list of phases has no other structure of this formula, so none was compared."], "structure": {"cell": {"a": 5.083, "c": 24.807}, "sites": [["Y", "6c", 0, 0, 0.1204], ["Y", "6c", 0, 0, 0.3711], ["Cu", "3a", 0, 0, 0], ["Ag", "6c", 0, 0, 0.2446], ["Al", "3b", 0, 0, 0.5]], "relaxed_in": "r²SCAN", "before_relaxation": {"source": "a calculated one from the Alexandria database", "space_group": "R-3m", "cell": {"a": 5.104, "c": 24.994}, "sites": [["Y", "6c", 0, 0, 0.1208], ["Y", "6c", 0, 0, 0.3717], ["Cu", "3a", 0, 0, 0], ["Ag", "6c", 0, 0, 0.245], ["Al", "3b", 0, 0, 0.5]]}}, "values": {"formation_energy_eV_per_atom": -0.32, "energy_above_hull_meV_per_atom": 26, "cohesive_energy_eV_per_atom": 4.03, "band_gap_eV": 0.0, "states_at_fermi_level_per_eV_per_atom": 0.68, "unenhanced_sommerfeld_coefficient_mJ_per_K2_per_mol_of_atoms": 1.61, "density_g_per_cm3": 5.94, "volume_Å3_per_atom": 23.13, "magnetic_order": "none", "dimensions_of_bonding": 3, "is_polar": false, "nearest_neighbours_Å": {"Y–Cu": 2.99, "Y–Ag": 3.04, "Y–Al": 3.15}, "neighbours": {"Y1": "1 Cu at 2.99 Å, 4 Ag (3 at 3.04 and 1 at 3.08 Å), 3 Al at 3.15 Å and 3 Y at 3.58 Å", "Y2": "3 Cu at 3.08 Å, 4 Ag (1 at 3.14 and 3 at 3.20 Å), 1 Al at 3.20 Å and 6 Y (3 at 3.48 and 3 at 3.58 Å)", "Cu": "8 Y (2 at 2.99 and 6 at 3.08 Å) [cube]", "Ag": "8 Y at 3.04 to 3.20 Å and 3 Al at 3.51 Å", "Al": "8 Y (6 at 3.15 and 2 at 3.20 Å) and 6 Ag at 3.51 Å"}, "shortest_distances_of_other_pairs_Å": {"Cu–Ag": 3.67}, "lowest_mixture_of_other_formulas": [{"formula": "YAg", "space_group": "Pm-3m", "share_of_atoms": 0.5, "formation_energy_eV_per_atom": -0.323, "structure_is_from": "the Materials Project"}, {"formula": "Y3Al2", "space_group": "I4/mcm", "share_of_atoms": 0.208, "formation_energy_eV_per_atom": -0.4, "structure_is_by_analogy": true}, {"formula": "YCu", "space_group": "Pnma", "share_of_atoms": 0.167, "formation_energy_eV_per_atom": -0.242, "structure_is_from": "the Materials Project"}, {"formula": "YCuAl", "space_group": "P-62m", "share_of_atoms": 0.125, "formation_energy_eV_per_atom": -0.483, "structure_is_from": "the Materials Project"}], "energy_above_that_mixture_meV_per_atom": 26}, "notes_on_the_results": {"notes": ["No lower state came from starting with parallel or opposed spins."]}, "run_times": {"relaxation_and_ground_state": ["The learned potential PET-MAD, first guess at the structure, which DFT may not use (8 atoms): 12 s on 4 vCPUs (AMD EPYC).", "r²SCAN single point, 16 runs: from 8 s (8 atoms, 196 k-points, spin-polarised, light settings) to 35 s (16 atoms, 98 k-points, spin-polarised, light settings) on 4 vCPUs (AMD EPYC), summing to 5.0 min.", "r²SCAN relaxation (8 atoms, 242 k-points, 5 steps): 8 s on 16 vCPUs (AMD EPYC).", "r²SCAN single point with band energies (8 atoms, 256 k-points, bands at 150 k-points): 9 s on 16 vCPUs (AMD EPYC).", "Together these used 26 vCPU-minutes."]}}